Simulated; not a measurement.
{"formula": "Ti2NbRh5", "space_group": "Pbam", "property": "orbital make-up of the electronic states", "method": {"name": "r²SCAN, with Löwdin's projections of the states", "program": "our DFT code", "known_error": "In our tests on 61 crystals, our DFT code and VASP agreed within 0.05 eV on a centre and 1 point on a share nine times in ten, but another choice of orbitals often changes a share by 10 to 60% of itself, and typically moves a centre by 0.1 eV, or by 0.3 for an early metal's d and 0.7 for a metal's p."}, "notes": ["Our DFT code projects the states on free atoms' orbitals, made orthogonal by Löwdin's method, and our own script averages over energy, so counts and shares are approximate.", "A shell's centre is the mean energy of the middle 80% of its filled states, over all its element's atoms, and its marks are the means around their 10% and 90% points. Its count includes its share of the bonds, so a formally empty shell has one too.", "Energies are from the Fermi level, and states are counted down to −12 eV, or −17 for Ti 3d and Nb 4d. A shell may have gaps between its marks, so its centre is a mean and needn't be a level. Weight in a distant band can pull a mark far out, and the centre too.", "Densities of states are of both spins, and are converged to about 5%, except beside narrow peaks and in dips. Those at the Fermi level are averaged over about 0.1 eV, so beside a steep edge they take in its tail.", "The rest of the states lies in shells that aren't named, such as most elements' outer s, or in no orbital, as between the atoms. Most metals' empty p shells aren't projected on, so their neighbours' counts and shares take in part of that weight."], "structure": {"cell": {"a": 5.414, "b": 10.579, "c": 4.131}, "sites": [["Ti", "4g", 0.1625, 0.3534, 0], ["Nb", "2b", 0, 0, 0.5], ["Rh", "2d", 0, 0.5, 0.5], ["Rh", "4g", 0.1928, 0.1081, 0], ["Rh", "4h", 0.0963, 0.7623, 0.5]], "relaxed_in": "r²SCAN", "starting_structure": "a calculated one from the Alexandria database"}, "values": {"filled_shells": {"Ti 3d": {"electrons_per_atom": 2.7, "centre_eV": -2.81, "lower_mark_eV": -5.0, "upper_mark_eV": -0.7}, "Nb 4d": {"electrons_per_atom": 4.0, "centre_eV": -3.71, "lower_mark_eV": -5.4, "upper_mark_eV": -1.1}, "Rh 4d": {"electrons_per_atom": 8.3, "centre_eV": -3.24, "lower_mark_eV": -5.0, "upper_mark_eV": -1.3}}, "states_at_the_fermi_level_per_eV_per_atom": 0.4, "mean_states_per_eV_per_atom_in_ranges_from_the_fermi_level": {"−1.5 to 0 eV": 0.66, "−0.3 to 0 eV": 0.36, "0 to 0.3 eV": 0.72, "0 to 1.5 eV": 1.23}, "shares_at_the_fermi_level_percent": {"Rh 4d": 45, "Ti 3d": 21, "Nb 4d": 18, "the rest": 15}, "states_at_the_fermi_level_per_eV_per_atom_of_its_element": {"Ti 3d": 0.34, "Nb 4d": 0.58, "Rh 4d": 0.29}}, "ground_state": {"method": "r²SCAN", "program": "our DFT code", "energy_above_hull_meV_per_atom": 32, "magnetic_order": "none"}, "notes_on_the_results": {"notes": ["Within 1.5 eV of the Fermi level the density of states, per eV and atom and averaged over about 0.1 eV, is highest (1.83) at +1.20 eV. Within 1.5 eV of the Fermi level it is lowest (0.35) at −0.10 eV."]}, "run_times": {"this_property": ["Our DFT code, r²SCAN single point with density of states (16 atoms, 252 k-points, 1,344-point k-mesh for the density of states): 1.9 min on 16 vCPUs (Intel Xeon)."]}}